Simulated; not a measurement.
{"formula": "BaO", "space_group": "Fm-3m", "property": "the optical frequencies, with the atoms that move in each", "method": {"name": "lattice dynamics at Γ, starting from the crystal as relaxed in HSEsol", "program": "our DFT code", "run_in": "HSEsol", "as_run": ["Our DFT code calculated the vibrations at Γ by perturbation theory in HSEsol, for the relaxed crystal."], "in_general": "The harmonic frequencies at the zone centre of the primitive cell are calculated in the ground state's own method and magnetic order, for a metal or an insulator. They leave out the longitudinal shift, anharmonicity and the rest of the zone, so they can't show that a crystal is stable. Against 15 or more crystals' measurements, r²SCAN's and HSE06's highest frequency was typically 2 or 3% off, more if soft. Our DFT code gives the force constants, or VASP the forces on displaced atoms, from which our own scripts take them. The scripts impose the crystal's symmetry and the acoustic sum rule, and find the modes."}, "notes": ["Our DFT code calculated the vibrations at Γ by perturbation theory in HSEsol, for the relaxed crystal."], "values": {"lowest_optical_vibration_at_Γ_in_cm⁻¹": 106, "highest_vibration_at_Γ_without_the_longitudinal_shift_in_cm⁻¹": 106}, "structure": {"cell": {"a": 5.474}, "sites": [["Ba", "4a", 0, 0, 0], ["O", "4b", 0.5, 0.5, 0.5]], "relaxed_in": "HSEsol", "starting_structure": "a measured one from the Crystallography Open Database"}, "notes_on_the_results": {"notes": ["Optical vibrations at Γ in cm⁻¹: 106 (×3). Its kinetic energy is 90% O and 10% Ba. In a polar crystal these are the transverse frequencies.", "Each element's frequency in cm⁻¹, if one of its atoms moved in every primitive cell, all in step, with the other atoms held, as a root mean square over sites and directions: Ba 34 and O 100. That leaves out the forces between an atom and its own copies, the nearest 3.9 Å away, so an atom that moved alone could be far faster. The root mean square of all the frequencies at Γ, with the three acoustic ones as zero, is 75 cm⁻¹."]}, "run_times": {"this_calculation": ["Our DFT code, HSEsol DFPT Γ-point phonons with their ground state (2 atoms, 7×7×7 k-mesh): 17 s on 16 vCPUs (Intel Xeon)."]}}